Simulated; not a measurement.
{"formula": "Ti4Al3", "space_group": "P6/mmm", "property": "electric field gradients and quadrupole couplings", "method": {"name": "r²SCAN", "program": "dft", "known_error": "In our tests on 74 crystals, 83 quadrupole couplings of various elements lay typically 10% from the measured ones, and within 25% four times in five, though small ones can be far off."}, "notes": ["The gradients are for atoms at rest. Vzz is the tensor's principal value of largest size. A coupling is the size of eQVzz/h, for the isotope's tabulated quadrupole moment Q (Stone, IAEA, INDC(NDS)-0833, 2021). A site's number counts its element's sites in the structure's order."], "caution": "Some of these results are doubtful; see the notes after them.", "structure": {"cell": {"a": 5.145, "c": 4.934}, "sites": [["Ti", "2c", "1/3", "2/3", 0], ["Ti", "2e", 0, 0, 0.2297], ["Al", "3g", 0.5, 0, 0.5]], "relaxed_in": "r²SCAN", "starting_structure": "a calculated one from the Alexandria database"}, "values": {"sites": {"Ti1": {"Vzz_1e21_V_per_m2": 1.77, "asymmetry": 0.0, "isotope": "49Ti", "quadrupole_coupling_size_MHz": 10.5, "highest_NQR_line_MHz": 2.26}, "Ti2": {"Vzz_1e21_V_per_m2": 6.85, "asymmetry": 0.0, "isotope": "49Ti", "quadrupole_coupling_size_MHz": 40.9, "highest_NQR_line_MHz": 8.76}, "Al": {"Vzz_1e21_V_per_m2": -1.32, "asymmetry": 0.47, "Vzz_axis": "along c", "isotope": "27Al", "quadrupole_coupling_size_MHz": 4.67, "highest_NQR_line_MHz": 1.35}}}, "ground_state": {"method": "r²SCAN", "program": "dft", "energy_above_hull_meV_per_atom": 5, "magnetic_order": "none"}, "notes_on_the_results": {"notes": ["By Löwdin's projections, Al's p orbital along the axis of Vzz holds 1.04 electrons, and the two across it 0.81 each on average. These counts move charge from anions to cations, so they compare only between sites with like neighbours, and to about 0.03 electron. In our tests such counts followed large changes of a gradient, but not always those of about 10%.", "At Ti1 and Ti2, a coarser mesh of k-points may change the gradient by up to a quarter, or by 0.04 × 10²¹ V/m² where it is small."]}, "run_times": {"this_property": ["r²SCAN single point with electric field gradients (7 atoms, 4,352 k-points): 5 s on 16 vCPUs (AMD EPYC).", "r²SCAN single point with electric field gradients (7 atoms, 1,911 k-points): 10 s on 4 vCPUs (AMD EPYC).", "r²SCAN single point (7 atoms, 10×10×10 k-mesh): 11 s on 4 vCPUs (AMD EPYC).", "Together these used 2.7 vCPU-minutes."]}}